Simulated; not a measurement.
{"formula": "Ni3TeO6", "space_group": "R3", "property": "surface energy and band edges", "of": {"face": "(1 0 -1 4)", "terminations": ["O, with 2 O at 0.83 Å beneath it as cut", "O, with O at 0.67 Å, O at 0.75 Å and 2 Ni at 1.03 Å beneath it as cut"]}, "method": {"name": "r²SCAN+U (U = 2.4 eV on Ni) on a slab", "program": "dft"}, "notes": ["The cut parts a slightly buckled plane of atoms, and a face that ends in the whole plane can have very different values.", "The cut breaks 18.3 Ni–O (2.02 to 2.17 Å) and 2.6 Te–O (1.96 Å) bonds per nm², for the two new faces together.", "The slab's two sides differ, so its energy and stress are their means, and any pair of numbers is in the order of the terminations.", "With a U, the d or f electrons at a face may have several states, and no other was sought.", "The slab is bare and stoichiometric. A learned potential (PET-OMat) chose its cut.", "The values leave out spin–orbit coupling.", "The remaining notes are on the crystal's structure and ground state.", "In our tests on oxides of divalent Mn or Ni, the gap in r²SCAN with a U was mostly too narrow, by up to 1.8 eV.", "r²SCAN+U can choose the wrong magnetic order, or give one to a crystal that really has none."], "caution": "Some of these results are doubtful; see the notes after them.", "values": {"mean_surface_energy_J_per_m2": null, "ionisation_energy_eV": null, "electron_affinity_eV": null}, "structure": {"cell": {"a": 5.117, "c": 13.805}, "sites": [["Ni", "3a", 0, 0, 0], ["Ni", "3a", 0, 0, 0.2026], ["Ni", "3a", 0, 0, 0.4933], ["Te", "3a", 0, 0, 0.694], ["O", "9b", 0.0309, 0.6916, 0.7641], ["O", "9b", 0.0406, 0.3706, 0.2694]], "relaxed_in": "r²SCAN+U (U = 2.4 eV on Ni)", "starting_structure": "a measured one from the Crystallography Open Database", "slab": {"atoms": 120, "thickness_A": 16.3, "surface_cell": {"a": 5.12, "b": 14.98, "gamma": 90.0}}}, "ground_state": {"method": "r²SCAN+U", "program": "dft", "energy_above_hull_meV_per_atom": 0, "magnetic_order": "antiferromagnetic"}, "notes_on_the_results": {"notes": ["As cut, the slab has an electric field inside, from a polar cut or from charge that passes between its sides, and it wasn't relaxed. Another termination of this face needn't have one. Such a field tilts a slab's levels, and makes its energy depend on its thickness. So its figures are unreliable, and none is given as a value."], "on_the_method": {"known_error": "None applies, since it gives no value."}}, "run_times": {"this_property": ["The learned potential PET-OMat, first guess at the structure, which DFT may not use (20 atoms): 11 s on 4 vCPUs (AMD EPYC).", "The learned potential PET-OMat, screening and relaxations of candidate slabs, 7 runs: from 8 s (at most 96 atoms) to 3.6 min (at most 188 atoms, 7 faces) on 16 vCPUs (AMD EPYC), summing to 13 min.", "r²SCAN+U single point, 10 runs (spin-polarised): from 20 s (60 atoms, 16 k-points, cell with vacuum) to 9.8 min (120 atoms, 44 k-points, cell with vacuum) on 16 vCPUs, summing to 35 min.", "r²SCAN+U single point, 3 runs (20 atoms, spin-polarised): from 45 s (48 k-points) to 58 s (56 k-points) on 4 vCPUs (Intel Xeon), summing to 2.6 min.", "r²SCAN+U single point (180 atoms, 33 k-points, spin-polarised, cell with vacuum): 25 min on 32 vCPUs (Intel Xeon).", "r²SCAN+U single point with band energies (20 atoms, 32 k-points, bands at 1 k-point, spin-polarised): 17 s on 4 vCPUs (Intel Xeon).", "HSE06 single point with band energies (20 atoms, 32 k-points, bands at 1 k-point, spin-polarised): 90 s on 16 vCPUs (AMD EPYC).", "Together these used 27 vCPU-hours.", "These runs were for 4 cuts of its faces together."]}}